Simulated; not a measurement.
{"formula": "BaCo2As2", "space_group": "I4/mmm", "property": "Bader charges", "method": {"name": "r²SCAN, with Bader's analysis of the density", "program": "our DFT code", "known_error": "In our tests on over 100 crystals, our DFT code's and VASP's mean charges of an element differed by 0.01 e in the median, and by about 0.3 e at most, in perchlorates, where our DFT code's match a calculation with all the electrons."}, "notes": ["A Bader charge is not an oxidation state: in a salt it's usually smaller, and in an alloy it also counts how the atoms share the space.", "Our own script averages the atoms' charges, and gives any maximum of the density on a bond between two like atoms of a non-metal or metalloid to those atoms.", "Electrons between the atoms, as in an electride, count as an atom's unless the density has a maximum there.", "The remaining notes are on the crystal's structure and ground state.", "r²SCAN can give a metal moments that are too large, or that the real one lacks, and can choose the wrong order."], "caution": "The crystal's structure or ground state is in some doubt; see the notes after the results.", "structure": {"cell": {"a": 3.954, "c": 12.639}, "sites": [["Ba", "2a", 0, 0, 0], ["Co", "4d", 0, 0.5, 0.25], ["As", "4e", 0, 0, 0.3467]], "relaxed_in": "r²SCAN", "starting_structure": "a calculated one from the Materials Project"}, "values": {"mean_charges_e": {"Ba": 1.3, "Co": 0.14, "As": -0.79}, "mean_basin_volumes_Å3": {"Ba": 25.8, "Co": 13.1, "As": 23.4}}, "ground_state": {"method": "r²SCAN", "program": "our DFT code", "energy_above_hull_meV_per_atom": 0, "magnetic_order": "antiferromagnetic"}, "notes_on_the_results": {"notes": ["The remaining notes are on the crystal's structure and ground state.", "In its magnetic order, a distortion strains the crystal by up to 1.5%, which is averaged out in the structure that is given."]}, "run_times": {"this_property": ["Our DFT code, r²SCAN single point with Bader charges (10 atoms, 512 k-points, spin-polarised): 5.5 min on 16 vCPUs (Intel Xeon)."]}}